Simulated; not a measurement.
{"formula": "Zn3P2", "space_group": "Ia-3", "property": "effective masses", "method": {"name": "r²SCAN without spin–orbit coupling or phonons, as the bare bands' conductivity masses, averaged over each edge's carriers at 300 K", "program": "The DFT code and BoltzTraP2 26.3.1"}, "notes": ["The distance to the next band is the least at one k-point, among the states within 0.1 eV of the edge.", "The remaining notes are on the crystal's structure and ground state.", "A real form can lie above another if it is made at high pressure or temperature. DFT can also misrank two forms, as r²SCAN puts rutile above anatase, and hcp Co above bcc."], "caution": "Some of these results are doubtful; see the notes after them.", "structure": {"cell": {"a": 11.344}, "sites": [["Zn", "48e", 0.1089, 0.1442, 0.6186], ["P", "8a", 0, 0, 0], ["P", "24d", 0.2591, 0, 0.25]], "relaxed_in": "r²SCAN", "starting_structure": "a calculated one from the Alexandria database"}, "values": {"electron_mass_mₑ": 0.29, "electron_density_of_states_mass_mₑ": 0.7, "effective_density_of_conduction_states_at_300_K_per_cm3": 1.5e+19, "conduction_bottom_at": "Γ", "distance_to_the_next_conduction_band_eV": 0.0, "hole_mass_mₑ": 0.42, "hole_density_of_states_mass_mₑ": 1.4, "effective_density_of_valence_states_at_300_K_per_cm3": 4.1e+19, "valence_top_at": "Γ", "distance_to_the_next_valence_band_eV": 0.0}, "ground_state": {"method": "r²SCAN", "program": "dft", "energy_above_hull_meV_per_atom": 26, "magnetic_order": "none"}, "notes_on_the_results": {"notes": ["Three bands meet at the conduction bottom, to within 5 meV.", "Three bands meet at the valence top, to within 5 meV.", "The gap of these bands, 0.62 eV, is well under HSE06's with spin–orbit coupling, 1.11, so a light band's mass is probably too light.", "The remaining notes are on the crystal's structure and ground state.", "The crystal lies 26 meV per atom above another structure of this formula, a measured one (COD 1539991) in space group P4_2/nmc.", "At its size, the gap in r²SCAN is typically 20 to 40% too narrow, by our tests, and can be under half the real one."], "on_the_method": {"known_error": "These bands' gap is far from HSE06's, which our tests don't cover, and a light band's mass can then be off by a factor of two or more."}}, "run_times": {"this_property": ["r²SCAN single point with band energies, 6 runs (40 atoms, 32 k-points): from 23 s (bands at 78 k-points) to 3.4 min (bands at 253 k-points) on 16 vCPUs, summing to 11 min.", "r²SCAN single point with band energies (40 atoms, 32 k-points, bands at 1 k-point): 27 s on 4 vCPUs (Intel Xeon).", "BoltzTraP2, band interpolation and Boltzmann transport (40 atoms, 6 bands, 560 irreducible k-points): 8 s on 4 vCPUs (AMD EPYC).", "Together these used 2.9 vCPU-hours."]}}